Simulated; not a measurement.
{"formula": "Hf5Ti", "space_group": "Imm2", "property": "relaxed structure and formation energy", "method": {"name": "r²SCAN", "program": "dft", "known_error": "On alloys and other crystals with few anions or none in our tests, it missed measured formation enthalpies by 0.05 eV per atom and volumes by 1.5% on average. Its competing phases and elements may have used any of our builds. Put on one zero, their energies agreed within 0.13 meV per atom in nine of ten, but about one magnetic run in fifty ended in another state."}, "notes": ["A learned potential took the relaxation's first steps, and DFT finished it. No distortion of lower symmetry was looked for, except any that an order of spins or orbitals brings, so the crystal may be unstable against one.", "The values with spin–orbit coupling rest on a further run, with no atom moved and the spins started along c. All the others leave it out.", "The hull is built from a list of measured and predicted phases of these elements, in the same method. Most of those were relaxed by a learned potential and then loosely by DFT, which in a few left the potential's cell as it was.", "In our tests the cohesive energies of 22 transition metals missed by 0.4 eV per atom on average, and a compound carries its elements' errors in proportion.", "The states at the Fermi level are averaged over about 0.1 eV.", "A label such as Hf1 counts that element's sites, in the structure's order.", "The formation energy is relative to hcp Hf and ω-Ti (lower in r²SCAN than its usual form)."], "caution": "Some of these results are doubtful; see the notes after them.", "structure": {"cell": {"a": 4.915, "b": 6.121, "c": 8.498}, "sites": [["Hf", "2a", 0, 0, 0], ["Hf", "2a", 0, 0, 0.3382], ["Hf", "2b", 0, 0.5, 0.0129], ["Hf", "4d", 0, 0.2508, 0.6717], ["Ti", "2b", 0, 0.5, 0.3409]], "relaxed_in": "r²SCAN", "before_relaxation": {"source": "a calculated one from the Alexandria database", "space_group": "Imm2", "cell": {"a": 4.914, "b": 6.137, "c": 8.507}, "sites": [["Hf", "2a", 0, 0, 0], ["Hf", "2a", 0, 0, 0.3385], ["Hf", "2b", 0, 0.5, 0.0144], ["Hf", "4d", 0, 0.2509, 0.6721], ["Ti", "2b", 0, 0.5, 0.3417]]}}, "values": {"formation_energy_eV_per_atom": 0.029, "energy_above_hull_meV_per_atom": 33, "cohesive_energy_eV_per_atom": 6.05, "band_gap_eV": 0.0, "states_at_fermi_level_per_eV_per_atom": 0.7, "unenhanced_sommerfeld_coefficient_mJ_per_K2_per_mol_of_atoms": 1.65, "density_g_per_cm3": 12.22, "volume_Å3_per_atom": 21.3, "magnetic_order": "ferromagnetic", "kind_of_order_is_decided_in_this_method": false, "net_moment_μB_per_formula_unit": 0.2, "formation_energy_with_spin_orbit_eV_per_atom": 0.028, "band_gap_with_spin_orbit_eV": 0.0, "dimensions_of_bonding": 3, "is_polar": true, "nearest_neighbours_Å": {"Hf–Ti": 2.79, "Hf–Hf": 2.87}, "neighbours": {"Hf1": "2 Ti at 2.80 Å and 9 Hf at 2.87 to 3.24 Å", "Hf2": "9 Hf (3 at 2.87 and 6 at 3.22 Å) and 2 Ti at 3.06 Å", "Hf3": "1 Ti at 2.79 Å and 10 Hf at 2.87 to 3.28 Å", "Hf4": "11 Hf at 3.05 to 3.28 Å and 3 Ti (1 at 3.20 and 2 at 3.23 Å)", "Ti": "11 Hf at 2.79 to 3.23 Å"}, "lowest_mixture_of_other_formulas": [{"formula": "Hf", "share_of_atoms": 0.75}, {"formula": "HfTi2", "space_group": "P6/mmm", "share_of_atoms": 0.25, "formation_energy_eV_per_atom": -0.017, "structure_is_from": "OQMD"}], "energy_above_that_mixture_meV_per_atom": 33}, "notes_on_the_results": {"notes": ["Another structure of this formula, one from OQMD in space group P-62m, lies 8 meV per atom below the crystal. That structure has a formation energy of 0.022 eV per atom and 21.5 Å³ per atom, and is listed with 6 atoms in its primitive cell. On its own mesh of k-points, that structure's gap is zero in r²SCAN.", "The magnetic order is undecided, since the lowest states are too close to rank with confidence. DFT often gives a metal weak moments that the real one lacks, so this one's may not be real.", "Its states at the Fermi level have no value with spin–orbit coupling, since the ground state and the further runs with it and without it don't all have the same net moment, which may or may not be the coupling's doing."]}, "run_times": {"relaxation_and_ground_state": ["The learned potential PET-MAD, first guess at the structure, which DFT may not use (6 atoms): 11 s on 4 vCPUs (AMD EPYC).", "r²SCAN single point, 8 runs: from 16 s (6 atoms, 288 k-points, light settings) to 2.4 min (6 atoms, 640 k-points, spin-polarised) on 4 vCPUs, summing to 7.5 min.", "r²SCAN single point, 3 runs (12 atoms, spin-polarised, light settings): from 17 s (144 k-points) to 67 s (160 k-points) on 16 vCPUs, summing to 2.3 min.", "r²SCAN relaxation, 2 runs (6 atoms, 360 k-points, spin-polarised): 38 s (7 steps) and 2.3 min (8 steps) on 16 vCPUs.", "r²SCAN single point with band energies (6 atoms, 640 k-points, bands at 268 k-points, spin-polarised): 28 s on 16 vCPUs (AMD EPYC).", "r²SCAN single point with density of states (6 atoms, 180 k-points, 1,440-point k-mesh for the density of states, spin-polarised): 21 s on 16 vCPUs (Intel Xeon).", "r²SCAN+SOC single point with density of states (6 atoms, 180 k-points, 1,440-point k-mesh for the density of states): 58 s on 16 vCPUs (Intel Xeon).", "Together these used 2.4 vCPU-hours."]}}